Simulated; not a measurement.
{"formula": "AgI", "space_group": "P4/nmm", "property": "relaxed structure and formation energy", "method": {"name": "r²SCAN+rVV10", "program": "our DFT code", "known_error": "On layered crystals in our tests, it missed measured formation enthalpies by 0.08 eV per atom and volumes by 1.9% on average. Its competing phases and elements may have used any of our builds. Put on one zero, their energies agreed within 0.13 meV per atom in nine of ten, but about one magnetic run in fifty ended in another state."}, "notes": ["A learned potential took the relaxation's first steps, and DFT finished it. No distortion of lower symmetry was looked for, except any that an order of spins or orbitals brings, so the crystal may be unstable against one.", "The values with spin–orbit coupling rest on a further run, with no atom moved. All the others leave it out. In our tests on six compounds, our DFT code and VASP differed by 0.01 eV per atom on average in the coupling's effect on the formation energy.", "The hull is built from a list of measured and predicted phases of these elements, in the same method. Most of those were relaxed by a learned potential and then loosely by DFT, which in a few left the potential's cell as it was.", "In our tests the cohesive energies of 22 transition metals missed by 0.4 eV per atom on average, and a compound carries its elements' errors in proportion.", "The formation energy is relative to fcc Ag and solid I₂.", "r²SCAN+rVV10 puts Cu's and Ag's filled d levels too high, so such a compound's gap is typically 1 to 2 eV too narrow, and can close.", "With spin–orbit coupling a gap in r²SCAN+rVV10 is usually too narrow, so it needn't be nearer the real one than the gap without."], "values": {"formation_energy_eV_per_atom": -0.266, "energy_above_hull_meV_per_atom": 0, "cohesive_energy_eV_per_atom": 2.58, "band_gap_eV": 1.72, "gap_is_direct": true, "least_direct_gap_eV": 1.72, "density_g_per_cm3": 6.27, "volume_Å3_per_atom": 31.08, "magnetic_order": "none", "formation_energy_with_spin_orbit_eV_per_atom": -0.255, "band_gap_with_spin_orbit_eV": 1.46, "least_direct_gap_with_spin_orbit_eV": 1.46, "dimensions_of_bonding": 2, "is_polar": false, "nearest_neighbours_Å": {"Ag–I": 2.89}, "neighbours": {"Ag": "4 I at 2.89 Å and 4 Ag at 3.11 Å [AgI₄ tetrahedron, angles 99 to 115°]", "I": "4 Ag at 2.89 Å"}, "lowest_mixture_of_other_formulas": [{"formula": "Ag13I15", "space_group": "Cm", "share_of_atoms": 0.933, "formation_energy_eV_per_atom": -0.185, "structure_is_by_analogy": true}, {"formula": "Ag", "share_of_atoms": 0.067}], "energy_above_that_mixture_meV_per_atom": -94}, "measured": ["Measured on AgI (phase not stated): band gap 2.8 eV (298 K).", "Measured on AgI (wurtzite, P63mc): band gap 2.8 eV (300 K).", "Measured on AgI (P63mc): band gap 2.8 eV.", "Measured on AgI (phase not stated): cohesive energy 108.3 kcal/mol (experimental atomization energy per formula unit).", "Measured on AgI (phase not stated): cohesive energy 2.36 eV per atom.", "Measured on AgI (phase not stated): cohesive energy 108.5 kcal/mol (298 K).", "Measured on AgI (phase not stated): density 5.69 g/cm³ (298 K).", "Measured on AgI (cubic): density 5.67 g/cm³.", "Measured on AgI (iodargyrite, P63mc): density 5.69 g/cm³.", "Measured on AgI (phase not stated): formation enthalpy -61.84 kJ/mol (298 K).", "Measured on AgI (phase not stated): formation enthalpy -61.8 kJ/mol, or -0.32 eV/atom (298 K).", "Measured on AgI (P6mm): volume 34.45 Å³/atom (diffraction)."], "structure": {"origin_choice": 2, "cell": {"a": 4.394, "c": 6.44}, "sites": [["Ag", "2a", 0.75, 0.25, 0], ["I", "2c", 0.25, 0.25, 0.2912]], "relaxed_in": "r²SCAN+rVV10", "before_relaxation": {"source": "a calculated one from the Materials Project", "space_group": "P4/nmm", "origin_choice": 2, "cell": {"a": 4.471, "c": 6.645}, "sites": [["Ag", "2a", 0.75, 0.25, 0], ["I", "2c", 0.25, 0.25, 0.2792]]}}, "notes_on_the_results": {"notes": ["Through its 4 I, Ag shares edges with 4 Ag, and corners with 4 Ag (Ag–I–Ag 99°).", "The strongest bonds, judged by their lengths, form layers, and the shortest contact between those is I–I at 4.11 Å.", "Another structure of this formula, one from the Materials Project in space group P6_3mc, lies 2 meV per atom below the crystal, which counts as a tie, and its volume is about 2% larger.", "No moments survive from a start with parallel spins.", "The band gap is direct, at Γ."]}, "run_times": {"relaxation_and_ground_state": ["Our DFT code, r²SCAN+rVV10 single point, 2 runs (4 atoms): 6 s (75 k-points) and 7 s (64 k-points, spin-polarised) on 4 vCPUs (AMD EPYC).", "Our DFT code, r²SCAN+rVV10 relaxation, 2 runs (4 atoms): 12 s (64 k-points, 7 steps) and 12 s (294 k-points, 2 steps) on 4 vCPUs (AMD EPYC).", "Our DFT code, r²SCAN+rVV10 single point with band energies, 2 runs (4 atoms, 72 k-points): 7 s (bands at 3 k-points) and 8 s (bands at 66 k-points) on 4 vCPUs (AMD EPYC).", "Our DFT code, r²SCAN+rVV10+SOC single point with band energies (4 atoms, 75 k-points, bands at 10 k-points): 9 s on 4 vCPUs (AMD EPYC).", "Our DFT code, r²SCAN+rVV10+SOC single point with band energies (4 atoms, 75 k-points, with a search for the band edges over many further k-points): 5 s on 16 vCPUs (AMD EPYC).", "Together these used 5.4 vCPU-minutes."]}}